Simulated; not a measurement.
{"formula": "La5Ag2Si2", "space_group": "Cmce", "property": "Bader charges", "method": {"name": "r²SCAN, with Bader's analysis of the density", "program": "our DFT code", "known_error": "In our tests on over 100 crystals, our DFT code's and VASP's mean charges of an element differed by 0.01 e in the median, and by about 0.3 e at most, in perchlorates, where our DFT code's match a calculation with all the electrons."}, "notes": ["Sites are numbered by element in the order of the structure's list, and are given only where an element's atoms differ by 0.05 e or more.", "A Bader charge is not an oxidation state: in a salt it's usually smaller, and in an alloy it also counts how the atoms share the space.", "Our own script averages the atoms' charges, and gives any maximum of the density on a bond between two like atoms of a non-metal or metalloid to those atoms.", "Electrons between the atoms, as in an electride, count as an atom's unless the density has a maximum there."], "caution": "The crystal's structure or ground state is in some doubt; see the notes after the results.", "structure": {"cell": {"a": 16.35, "b": 8.004, "c": 7.921}, "sites": [["La", "4a", 0, 0, 0], ["La", "16g", 0.1319, 0.1825, 0.322], ["Ag", "8d", 0.2135, 0, 0], ["Si", "8f", 0, 0.1106, 0.6105]], "relaxed_in": "r²SCAN", "starting_structure": "a calculated one from the Alexandria database"}, "values": {"mean_charges_e": {"La": 1.22, "Ag": -1.43, "Si": -1.63}, "charges_of_unlike_sites_e": {"La1": 1.06, "La2": 1.26}, "mean_basin_volumes_Å3": {"La": 25.9, "Ag": 35.3, "Si": 29.6}}, "ground_state": {"method": "r²SCAN", "program": "our DFT code", "energy_above_hull_meV_per_atom": 43, "magnetic_order": "antiferromagnetic", "kind_of_order_is_decided_in_this_method": false}, "notes_on_the_results": {"notes": ["The remaining notes are on the crystal's structure and ground state.", "The magnetic order is undecided, since the lowest states are too close to rank with confidence. DFT often gives a metal weak moments that the real one lacks, so this one's may not be real."]}, "run_times": {"this_property": ["Our DFT code, r²SCAN single point with Bader charges (36 atoms, 100 k-points, spin-polarised): 3.6 min on 16 vCPUs (AMD EPYC)."]}}